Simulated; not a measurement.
{"formula": "Zn2Sn2SbP3", "space_group": "C2", "property": "piezoelectric response", "method": {"name": "r²SCAN+rVV10, from the Berry phases and stresses of strained cells, the Born charges and the vibrations at Γ, at 0 K, with the response to a field in r²SCAN", "program": "dft", "known_error": "In our tests of r²SCAN on three crystals like wurtzite, d₃₃ was 2 to 20% from the measured one, and a soft crystal's coefficients, or those whose electrons' and atoms' parts largely cancel, can be much further off."}, "notes": ["The coefficients are the independent ones of one domain, in Voigt's notation, with x along a and y in the plane of a and b. e is for a held strain, and d for a free crystal.", "The values leave out spin–orbit coupling.", "The remaining notes are on the crystal's structure and ground state.", "Without spin–orbit coupling, a narrow gap in r²SCAN+rVV10 of a compound of Sb, Te, Hg or Tl can be too wide as well as too narrow."], "caution": "Some of these results are doubtful; see the notes after them.", "values": {"largest_longitudinal_e_C_per_m2": 0.06, "largest_longitudinal_d_pC_per_N": 0.5, "largest_shear_d_pC_per_N": 1.1, "size_of_hydrostatic_d_pC_per_N": 0.3, "largest_longitudinal_g_mV_m_per_N": 3.9, "largest_thickness_coupling_k2_percent": 0.0, "largest_shear_thickness_coupling_k2_percent": 0.0, "largest_clamped_film_e31f_C_per_m2": 0.08, "largest_harvesting_figure_GPa": 0.0, "e_C_per_m2": {"e14": 0.01, "e16": -0.03, "e21": -0.06, "e22": 0.0, "e23": 0.0, "e25": 0.04, "e34": 0.02, "e36": 0.03}, "d_pC_per_N": {"d14": 0.1, "d16": -0.6, "d21": -0.5, "d22": 0.3, "d23": -0.1, "d25": 1.1, "d34": 0.4, "d36": 0.6}, "elastic_constants_GPa": {"C11": 120, "C12": 51.0, "C13": 35.1, "C22": 102, "C23": 50.9, "C33": 116, "C44": 50.2, "C55": 34.7, "C66": 49.5, "C15": -12.0, "C25": 0.0, "C35": 11.6, "C46": 0.1}}, "structure": {"cell": {"a": 12.957, "b": 5.784, "c": 5.799, "beta": 116.56}, "sites": [["Zn", "4c", 0.1353, 0, 0.8619], ["Sn", "4c", 0.1284, 0.5349, 0.3912], ["Sb", "2a", 0, 0.2332, 0], ["P", "2b", 0, 0.7947, 0.5], ["P", "4c", 0.25, 0.2703, 0.7678]], "relaxed_in": "r²SCAN+rVV10", "starting_structure": "a calculated one from the Open Quantum Materials Database"}, "ground_state": {"method": "r²SCAN+rVV10", "program": "dft", "energy_above_hull_meV_per_atom": 32, "magnetic_order": "none"}, "notes_on_the_results": {"notes": ["The longitudinal e is largest in size along (x, y, z) = (−0.76, 0.58, 0.31), at −0.06 C/m². Of that, −0.77 comes from the electrons with the atoms held, and +0.71 from the atoms' shifts.", "A plate's most nearly longitudinal thickness vibration has a coupling k² of under 0.1%, however the plate is cut. A shear thickness vibration's k² is under 0.1% in any cut.", "In a film that its substrate holds in the plane, the transverse coefficient e₃₁,f, which is the charge on its faces for a stretch in the plane, is up to 0.08 C/m² in size, with the film's normal along b. With that normal, e₃₁,f is −0.08 C/m² for a stretch along (x, y, z) = (0.89, 0.00, −0.46), against +0.02 for one across that. Of the −0.08, −0.60 comes from the electrons with the atoms held, and +0.52 from the atoms' shifts. The harvesting figure e₃₁,f²/ε is under 0.1 GPa.", "In size, the largest longitudinal d is 0.5 pC/N, along (x, y, z) = (−0.76, 0.53, 0.37). The largest voltage coefficient g of a plate with electrodes on its faces, which is d over the free crystal's permittivity, both along its normal, is 3.9 mV m/N, along (x, y, z) = (−0.76, 0.53, 0.37). The largest shear coefficient of any cut is 1.1 pC/N in size, with the field along b, and the shear in the plane normal to the field. The hydrostatic coefficient, which is the polarisation that an equal pressure on all sides gives, is 0.3 pC/N in size. For a field along the polar axis, in whichever sense gives the larger result, the least of the three principal strain coefficients is −0.3 pC/N. That is no further from zero than its error of 0.8 pC/N, so its sign isn't settled.", "No total e here reaches 0.1 C/m², and two programs' values can differ by 0.02 C/m², so e and the figures that follow from it are rough."]}, "run_times": {"this_property": ["r²SCAN+rVV10 finite-difference Γ-point phonons with their ground state (8 atoms, 200 k-points): 2.0 min on 16 vCPUs (AMD EPYC).", "r²SCAN DFPT permittivity and Born charges with their ground state (8 atoms, 200 k-points, further k-points of its own for the field's response): 2.5 min on 16 vCPUs (AMD EPYC).", "r²SCAN+rVV10 single point with Berry-phase polarisation, 9 runs (8 atoms, 8×8×8 k-mesh): 41 to 80 s each on 16 vCPUs (AMD EPYC), summing to 8.6 min.", "Together these used 3.5 vCPU-hours."]}}